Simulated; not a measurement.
{"formula": "Ag2InGaTe2Se2", "space_group": "C2", "property": "phonon spectrum", "method": {"name": "harmonic phonons by finite displacements in r²SCAN+rVV10", "program": "The DFT code for the forces and phonopy 4.13 for the dynamical matrices, with our own scripts for the force constants, their interpolation and the sums", "known_error": "In our tests of r²SCAN on insulators without moments, the highest optical frequency at Γ, without any longitudinal shift, was typically 1.3% from the measured one (91 crystals) and the entropy at 298 K 1.2% (62), with nine in ten within about 6 and 4%, but one soft polar mode was 30% too low. Those tests had phonopy's usual interpolation, and not this one, which hasn't been tested against measurement. It's least sure for the softest sound waves, which it can make too stiff or too soft, and so for the displacements, above all in layers, chains or molecules."}, "notes": ["The force constants are from frozen waves at 6 distinct wavevectors, on a superlattice that is at least 12 Å across.", "The LO–TO splitting is from Born charges and ε∞ found by perturbation theory with r²SCAN.", "The optical frequencies at Γ are without the shift of the longitudinal modes.", "The sums over the modes are given whether or not the crystal survives to each temperature, and leave out anharmonicity and thermal expansion.", "An instability between the calculated wavevectors could be missed, as could a weak one to a uniform strain.", "The Debye temperature is that of a Debye spectrum with the same mean frequency, and can lie far from the usual one, which rests on the sound waves.", "Wavevectors q are in the reciprocal axes of the conventional cell. After ≡ comes the shortest equivalent one.", "The values leave out spin–orbit coupling.", "The remaining notes are on the crystal's structure and ground state.", "r²SCAN+rVV10 puts Cu's and Ag's filled d levels too high, so such a compound's gap is typically 0.6 to 1.1 eV too narrow, and can close.", "With spin–orbit coupling a gap in r²SCAN+rVV10 is usually too narrow, so it needn't be nearer the real one than the gap without."], "values": {"has_imaginary_modes": false, "highest_frequency_cm-1": 241, "optical_frequencies_at_gamma_cm-1": [17, 23, 47, 53, 62, 64, 108, 117, 127, 132, 137, 141, 149, 152, 164, 178, 196, 197, 211, 218, 228], "highest_longitudinal_frequency_at_gamma_cm-1": 241, "frequencies_at_zone_boundary_cm-1": {"q = (1, 0, 0) ≡ (0, 1, 0)": [18, 24, 36, 37, 38, 44, 47, 50, 83, 93, 112, 122, 134, 135, 143, 150, 155, 166, 180, 198, 198, 218, 230, 232], "q = (1, 0, 1/2)": [25, 26, 30, 31, 37, 39, 54, 59, 93, 102, 114, 114, 132, 135, 145, 148, 156, 164, 180, 196, 197, 216, 221, 234], "q = (1/2, 1/2, 0)": [25, 29, 34, 40, 46, 53, 56, 60, 89, 91, 107, 113, 131, 135, 140, 149, 158, 163, 186, 192, 203, 214, 221, 235], "q = (0, 0, 1/2)": [25, 26, 30, 32, 37, 38, 55, 58, 95, 102, 113, 117, 132, 136, 138, 146, 162, 164, 181, 194, 200, 217, 224, 229], "q = (1/2, 1/2, 1/2)": [27, 29, 33, 39, 46, 53, 60, 61, 85, 92, 108, 114, 128, 140, 142, 149, 153, 166, 184, 191, 203, 217, 218, 236]}, "dispersion_cm-1": {"(ζ, 0, 0)": {"ζ = 0": [0, 0, 0, 17, 23, 47, 53, 62, 64, 108, 118, 127, 132, 139, 141, 149, 152, 164, 181, 196, 200, 216, 218, 234], "ζ = 1/4*": [19, 22, 23, 31, 43, 46, 54, 60, 64, 106, 113, 123, 132, 137, 140, 150, 155, 162, 184, 194, 202, 216, 218, 235], "ζ = 1/2*": [28, 30, 31, 38, 49, 52, 54, 61, 81, 99, 106, 113, 132, 134, 141, 148, 158, 163, 186, 192, 203, 216, 219, 235], "ζ = 3/4*": [24, 30, 35, 39, 43, 44, 51, 55, 88, 98, 111, 112, 132, 138, 140, 145, 159, 166, 182, 194, 201, 218, 224, 234], "ζ = 1": [18, 24, 36, 37, 38, 44, 47, 50, 83, 93, 112, 122, 134, 135, 143, 150, 155, 166, 180, 198, 198, 218, 230, 232]}, "(0, ζ, 0)": {"ζ = 0": [0, 0, 0, 17, 23, 47, 53, 62, 64, 108, 117, 127, 133, 137, 147, 149, 152, 165, 178, 197, 198, 211, 228, 231], "ζ = 1/4*": [10, 11, 19, 22, 24, 46, 52, 60, 62, 109, 118, 125, 134, 137, 145, 151, 152, 165, 178, 197, 198, 212, 229, 231], "ζ = 1/2*": [17, 20, 24, 28, 38, 47, 53, 55, 59, 110, 117, 120, 134, 136, 143, 151, 152, 166, 179, 198, 198, 214, 230, 230], "ζ = 3/4*": [18, 23, 31, 34, 37, 45, 50, 54, 69, 105, 112, 121, 134, 135, 143, 151, 154, 166, 180, 198, 198, 217, 230, 232], "ζ = 1": [18, 24, 36, 37, 38, 44, 47, 50, 83, 93, 112, 122, 134, 135, 143, 150, 155, 166, 180, 198, 198, 218, 230, 232]}, "(0, 0, ζ)": {"ζ = 0": [0, 0, 0, 17, 23, 47, 53, 62, 64, 110, 118, 127, 132, 138, 141, 149, 153, 164, 183, 196, 197, 211, 218, 241], "ζ = 1/8*": [13, 17, 21, 27, 32, 47, 53, 60, 64, 110, 113, 125, 132, 138, 142, 148, 155, 164, 185, 195, 198, 212, 217, 240], "ζ = 1/4*": [23, 24, 29, 31, 45, 52, 56, 57, 67, 104, 111, 121, 132, 138, 140, 151, 156, 164, 185, 194, 199, 214, 217, 238], "ζ = 3/8*": [26, 28, 31, 31, 42, 44, 54, 59, 84, 103, 112, 118, 132, 137, 138, 150, 158, 165, 183, 194, 199, 216, 221, 233], "ζ = 1/2": [25, 26, 30, 32, 37, 38, 55, 58, 95, 102, 113, 117, 132, 136, 138, 146, 162, 164, 181, 194, 200, 217, 224, 229]}}, "density_of_states": {"bin_width_cm-1": 20, "percent_of_modes": [1, 17, 14, 3, 3, 11, 10, 12, 5, 9, 8, 7, 0]}, "mean_frequency_cm-1": 119, "mean_frequency_by_element_cm-1": {"Ag": 75, "In": 119, "Ga": 166, "Te": 114, "Se": 145}, "debye_temperature_of_the_mean_frequency_K": 228, "widest_gap_cm-1": 8, "branch_groups": [{"branches": 18, "range_cm-1": [0, 170], "kinetic_energy_percent": {"Ag": 33, "Te": 28, "Se": 22, "In": 10}}, {"branches": 3, "range_cm-1": [178, 204], "kinetic_energy_percent": {"Se": 37, "In": 37, "Te": 21}}, {"branches": 3, "range_cm-1": [211, 241], "kinetic_energy_percent": {"Ga": 57, "Se": 31, "Te": 11}}], "zero_point_energy_meV_per_atom": 22.1, "vibrational_free_energy_meV_per_atom": {"50 K": 20, "100 K": 12, "200 K": -17, "298 K": -58, "600 K": -228, "1000 K": -513}, "vibrational_entropy_J_per_K_mol_atoms": {"50 K": 9.7, "100 K": 20.5, "200 K": 35.3, "298 K": 44.7, "600 K": 61.8, "1000 K": 74.5}, "isochoric_heat_capacity_J_per_K_mol_atoms": {"50 K": 11.8, "100 K": 19.0, "200 K": 23.1, "298 K": 24.1, "600 K": 24.7, "1000 K": 24.9}, "isochoric_specific_heat_at_298_K_J_per_g_K": 0.237, "mean_on_site_force_constant_N_per_m": {"Ag": 49, "In": 125, "Ga": 136, "Te": 122, "Se": 116}, "rms_displacement_along_one_axis_at_298_K_Å": {"Ag": 0.196, "In": 0.134, "Ga": 0.126, "Te": 0.135, "Se": 0.138}, "rms_displacement_along_one_axis_at_0_K_Å": {"Ag": 0.057, "In": 0.044, "Ga": 0.047, "Te": 0.043, "Se": 0.047}, "rms_displacement_by_axis_at_298_K_Å": {"Ag": {"a": 0.19, "b": 0.19, "c": 0.212}, "In": {"a": 0.139, "b": 0.128, "c": 0.136}, "Ga": {"a": 0.126, "b": 0.121, "c": 0.128}, "Te": {"a": 0.132, "b": 0.14, "c": 0.127}, "Se": {"a": 0.132, "b": 0.148, "c": 0.135}}}, "structure": {"cell": {"a": 8.83, "b": 11.851, "c": 6.151, "beta": 134.28}, "sites": [["Ag", "2a", 0, 0, 0], ["Ag", "2b", 0, 0.7795, 0.5], ["In", "2a", 0, 0.5123, 0], ["Ga", "2b", 0, 0.2735, 0.5], ["Te", "4c", 0.2356, 0.1477, 0.4864], ["Se", "4c", 0.225, 0.3864, 0.9617]], "relaxed_in": "r²SCAN+rVV10", "starting_structure": "a calculated one from the Materials Project"}, "ground_state": {"method": "r²SCAN+rVV10", "program": "dft", "energy_above_hull_meV_per_atom": 24, "magnetic_order": "none"}, "notes_on_the_results": {"notes": ["For the interpolation, each force constant, apart from the dipoles' part, which is summed by Ewald's method, is shared among its pair's periodic images, with weights that fall as the seventh power of their distance, and the shares are then adjusted to meet Born and Huang's conditions of rotational invariance and zero stress. That leaves the modes at the superlattice's own wavevectors as they were calculated.", "The zone's boundary is listed only where a wave doubles the cell. The softest mode there has 67% of its kinetic energy on Ag, 21% on Se and 10% on Te. Ag moves furthest.", "The dispersion's lines are in the reciprocal axes of the conventional cell, and run from Γ up to the wave that doubles the primitive cell. A point with * is interpolated, which is least sure for the lowest branches, and can make a real mode imaginary, or an imaginary one real. At ζ = 0 the longitudinal modes have their shift for that direction."]}, "run_times": {"this_property": ["r²SCAN+rVV10 single point, 117 runs: from 13 s (8 atoms, 256 k-points) to 86 s (16 atoms, 128 k-points) on 16 vCPUs (AMD EPYC), summing to 84 min.", "r²SCAN DFPT permittivity and Born charges with their ground state (8 atoms, 180 k-points, further k-points of its own for the field's response): 3.7 min on 16 vCPUs (AMD EPYC).", "phonopy, phonon spectrum and thermal properties from given force constants (8 atoms): 4 s on 4 vCPUs (AMD EPYC).", "phonopy, phonon spectrum and thermal properties from given force constants (8 atoms): 11 s on 1 vCPU (Intel Xeon).", "phonopy, phonon density of states from given force constants (8 atoms): 4 s on 1 vCPU (Intel Xeon).", "phonopy, phonon dispersion from given force constants (8 atoms): 1 s on 1 vCPU (Intel Xeon).", "Together these used 23 vCPU-hours."]}}